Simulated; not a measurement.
{"material": "amorphous SiO₂/largely crystalline HfO₂ with an oxide layer of 50% Al and 50% Tm", "family": "dipole layers between amorphous silica and largely crystalline hafnia", "design": {"dopant": "Tm", "codopant": "Al", "share": 50}, "added_cations_1e14_per_cm2": {"Al": 3.63, "Tm": 3.63}, "method": "Learned potentials made this structure. NEP89 quenched the two films, and PET-MAD relaxed them, and then, with every mass set to 25 u, melted the middle of the stack at 5000 K, held it at 3200 K for 4.5 ps, cooled it to 1400 K in 9 ps and then to 100 K, and relaxed it. r²SCAN in our DFT code at 500 eV (PAW, Γ point, dipole correction) then relaxed it for up to 12 steps, towards 0.12 eV/Å. Atoms tagged 0 stayed where the potentials put them, and those tagged 2 moved as one body. The undoped stacks' and crystalline oxides' values were calculated beforehand in our DFT code, with the same PAW files. A threshold shift is the vacuum step of a blank, which is the same stack with a layer of HfO₂, less this stack's. The learned potential is poor for open 4f shells, so it melted Lu in place of Tm, and only the DFT relaxation tells the two apart. There Tm is trivalent, with its 4f electrons held in the core, so their levels are left out of the gap.", "check_against_measurements": "This method missed its check: for six elements, differences between mean shifts were 0.32 V off, where 0.25 was allowed and predicting no change gives 0.44. That supports a large change's direction, and not its size. The other quantities are unchecked. Measured with Al alone, in other stacks: +40 mV for each 10¹⁴/cm² (Suarez-Segovia et al., IEEE Electron Device Letters), and +0.12 V for 0.56 nm of its oxide (Zheng et al., IEEE Transactions on Electron Devices, 2022). No measured shift was compared for Tm.", "limits": "There is no silicon channel, gate metal or fixed charge, and the layer was put at the interface by hand. The potentials have no explicit long-range electrostatics. PET-MAD's energies favour large dipoles more than r²SCAN's do, so it probably exaggerates differences between layers. The slab's free faces can set its gap. The melt's height is fixed by an assumed volume for each oxide, which the added thickness mostly repeats.", "note": "This is one small glass. Its step scatters from glass to glass by 0.6 to 1.2 V, depending on the layer, so only the mean of many is a prediction. A state's shares are as our DFT code divides it among the atoms, and another division would give other shares.", "caution": "Some of these results are doubtful; see the notes after them.", "zero_of_the_shifts": "The blank only adds HfO₂ to HfO₂, which should shift nothing, yet its vacuum step lies 0.26 ± 0.05 V from that of the stack with no layer, for an unknown cause. So the zero of these shifts is unsure by about that much, and those from the blank were mostly more negative than the measured ones. This layer's mean shift is negative from the blank and positive from the stack with no layer, so the calculation doesn't show which way it moves a threshold.", "threshold_shift_of_all_cells_V": {"mean": -0.088, "standard_error": 0.086, "cells": 127, "mean_from_the_stack_with_no_layer": 0.173}, "r2SCAN": {"vacuum_step_hafnia_less_silica_eV": 0.013, "slab_gap_eV": 4.085, "highest_filled_state_shares": {"O": 0.95, "Si": 0.0, "Hf": 0.05, "Tm": 0.0, "Al": 0.0}, "lowest_empty_state_shares": {"O": 0.68, "Si": 0.11, "Hf": 0.08, "Tm": 0.08, "Al": 0.05}, "threshold_shift_V": -1.303, "largest_force_left_eV_per_angstrom": 0.116, "dopants": {"Al": {"effective_coordination_number": 3.78, "oxygen_bond_angstrom": 1.768, "share_of_its_oxygens_on_Si": 0.46, "share_of_its_oxygens_on_Hf": 0.38}, "Tm": {"effective_coordination_number": 5.55, "oxygen_bond_angstrom": 2.241, "share_of_its_oxygens_on_Si": 0.59, "share_of_its_oxygens_on_Hf": 0.41}}, "Si_O_Si_bridges": 42, "oxygens_on_one_Si": 12, "O_O_bonds": 0}, "structure_from_the_learned_potentials": {"cell_angstrom": [10.5, 10.5, 29.0], "elements": "O O O Si O Si Si Si Si O O O Si O O Si O O Si O Si O O Si O Si O Si O Si O O O O O Si O O Si O Si O O O O O O Si O O O O O O O Si O Si Si Si Si O Si O O O O O Si O O O O Hf O Hf Hf O O O O O O O O O Hf Hf O O O Hf O Hf O O O O Hf O Hf O O O Hf O Hf Hf O O O O Hf Hf Hf O Hf Hf O Hf O O O Hf Hf Hf O O O Hf O Hf O O O O O O O O Hf O O O O O Tm O O O O Tm Al Al Al Al Tm O O O O O O Tm", "tags": "10100111100101111100001100001000111111010101001000010001111010110101010022122122122221112121112222212211211121221221111211112212122111212111122211111111111111111111", "positions_angstrom": [[4.567, 6.131, 11.716], [8.64, 5.703, 7.673], [2.311, 9.846, 9.233], [5.654, 4.928, 6.863], [6.681, 10.021, 8.972], [6.266, 1.062, 9.235], [9.161, 0.834, 15.804], [3.528, 4.916, 11.701], [1.488, 4.749, 9.349], [6.353, 4.644, 8.309], [8.553, 8.902, 7.554], [9.798, 1.883, 11.306], [1.719, 0.686, 8.654], [0.627, 9.521, 12.394], [7.017, 5.869, 11.52], [1.464, 8.237, 12.109], [5.192, 1.355, 10.442], [1.443, 2.92, 12.378], [2.967, 1.622, 6.084], [2.766, 3.223, 5.774], [8.082, 9.222, 9.052], [2.188, 3.916, 8.142], [7.771, 7.886, 9.957], [0.723, 2.545, 11.01], [8.873, 7.211, 5.525], [7.969, 4.474, 8.519], [9.904, 9.843, 5.513], [2.728, 4.519, 6.727], [8.668, 4.287, 12.857], [0.227, 0.651, 6.054], [0.451, 7.987, 6.895], [4.494, 1.259, 5.591], [6.714, 3.183, 11.825], [9.127, 10.084, 9.971], [8.36, 4.36, 10.059], [2.716, 8.349, 9.48], [1.515, 1.588, 9.97], [6.028, 8.216, 12.005], [8.563, 2.838, 6.132], [4.16, 3.462, 11.608], [8.208, 5.837, 6.102], [7.627, 1.657, 9.894], [2.876, 1.287, 7.679], [8.073, 0.43, 12.358], [8.455, 3.114, 7.745], [5.592, 3.574, 5.997], [0.985, 7.038, 13.148], [9.53, 8.482, 6.341], [0.432, 0.506, 7.67], [6.58, 5.996, 6.054], [1.726, 0.815, 5.392], [2.599, 5.192, 10.437], [4.114, 5.325, 6.988], [0.811, 6.047, 8.681], [7.326, 1.817, 5.716], [7.404, 7.435, 11.481], [3.181, 8.069, 12.637], [5.29, 2.329, 11.739], [4.533, 7.734, 11.645], [1.43, 6.865, 7.429], [8.647, 0.856, 10.893], [1.761, 5.754, 6.278], [7.74, 4.445, 11.542], [0.416, 3.887, 10.14], [8.563, 4.352, 5.446], [1.632, 7.797, 10.57], [5.712, 1.647, 7.83], [4.168, 8.292, 10.185], [5.797, 2.002, 6.259], [8.621, 7.574, 12.524], [2.737, 7.598, 8.059], [9.898, 2.016, 5.75], [8.279, 3.074, 21.794], [9.753, 10.073, 23.179], [5.711, 8.574, 16.016], [9.754, 3.073, 23.179], [1.915, 8.323, 22.076], [6.954, 8.306, 20.006], [0.549, 4.821, 23.546], [3.028, 6.573, 21.791], [9.297, 7.838, 15.205], [5.75, 6.575, 21.597], [8.608, 1.325, 23.607], [3.356, 4.823, 23.605], [8.277, 6.576, 21.795], [2.839, 5.113, 13.196], [5.488, 3.036, 19.514], [4.163, 7.753, 16.963], [0.548, 8.324, 23.549], [10.021, 8.287, 18.512], [5.748, 10.074, 21.598], [5.531, 9.757, 19.394], [1.413, 3.525, 17.639], [0.872, 6.815, 19.291], [0.502, 3.073, 21.591], [5.797, 1.323, 23.554], [3.031, 3.074, 21.791], [8.608, 8.326, 23.608], [4.502, 3.072, 23.181], [6.757, 10.447, 17.913], [7.166, 1.325, 22.083], [3.355, 1.324, 23.604], [4.418, 4.867, 19.691], [1.591, 0.201, 17.667], [7.167, 4.824, 22.081], [9.75, 1.186, 19.71], [6.067, 6.476, 19.506], [0.514, 10.132, 19.181], [0.499, 10.072, 21.592], [6.925, 4.681, 20.0], [0.5, 6.574, 21.592], [8.609, 4.826, 23.606], [8.967, 7.208, 17.076], [7.164, 8.325, 22.084], [1.918, 4.822, 22.076], [4.504, 1.1, 19.444], [3.126, 4.789, 18.207], [3.392, 1.055, 17.726], [6.749, 2.986, 17.897], [4.499, 10.073, 23.182], [4.686, 7.835, 19.037], [7.268, 6.52, 17.807], [1.557, 4.815, 19.86], [10.202, 4.07, 16.59], [1.916, 1.324, 22.075], [9.753, 6.574, 23.178], [10.286, 5.843, 17.716], [5.797, 4.823, 23.551], [4.757, 5.722, 17.152], [4.5, 6.572, 23.181], [5.752, 3.073, 21.597], [8.131, 1.558, 18.493], [9.065, 2.492, 15.64], [6.938, 1.428, 20.042], [3.355, 8.323, 23.603], [1.653, 8.526, 19.956], [0.548, 1.324, 23.546], [6.118, 3.361, 14.954], [4.125, 9.724, 17.767], [1.787, 1.402, 19.88], [0.527, 2.901, 19.497], [3.027, 10.074, 21.792], [8.277, 10.074, 21.795], [5.796, 8.323, 23.556], [8.619, 5.292, 15.826], [4.794, 0.979, 16.005], [7.602, 2.321, 13.819], [9.335, 0.36, 17.321], [2.379, 6.689, 18.029], [3.016, 7.29, 15.41], [5.3, 1.626, 13.189], [9.567, 6.021, 13.954], [4.688, 2.269, 14.798], [2.583, 6.748, 13.904], [6.114, 10.263, 16.251], [1.898, 3.644, 13.894], [9.325, 9.432, 13.512], [0.625, 4.54, 14.776], [4.059, 3.025, 17.895], [7.586, 0.431, 15.267], [3.084, 2.862, 14.832], [10.205, 0.306, 14.758], [9.394, 3.243, 18.287], [6.595, 4.654, 16.609]]}, "structure_after_r2SCAN": {"cell_angstrom": [10.5, 10.5, 29.0], "elements": "O O O Si O Si Si Si Si O O O Si O O Si O O Si O Si O O Si O Si O Si O Si O O O O O Si O O Si O Si O O O O O O Si O O O O O O O Si O Si Si Si Si O Si O O O O O Si O O O O Hf O Hf Hf O O O O O O O O O Hf Hf O O O Hf O Hf O O O O Hf O Hf O O O Hf O Hf Hf O O O O Hf Hf Hf O Hf Hf O Hf O O O Hf Hf Hf O O O Hf O Hf O O O O O O O O Hf O O O O O Tm O O O O Tm Al Al Al Al Tm O O O O O O Tm", "tags": "10100111100101111100001100001000111111010101001000010001111010110101010022122122122221112121112222212211211121221221111211112212122111212111122211111111111111111111", "positions_angstrom": [[4.626, 6.189, 11.665], [8.64, 5.703, 7.673], [2.308, 9.849, 9.234], [5.654, 4.928, 6.863], [6.681, 10.021, 8.972], [6.281, 1.065, 9.224], [9.358, 0.92, 15.666], [3.605, 4.963, 11.63], [1.522, 4.769, 9.353], [6.353, 4.644, 8.309], [8.553, 8.902, 7.554], [9.801, 1.922, 11.268], [1.719, 0.686, 8.654], [0.639, 9.534, 12.306], [7.039, 5.891, 11.506], [1.522, 8.276, 12.076], [5.224, 1.368, 10.43], [1.504, 2.852, 12.381], [2.967, 1.622, 6.084], [2.766, 3.223, 5.774], [8.082, 9.222, 9.052], [2.188, 3.916, 8.142], [7.788, 7.88, 9.932], [0.752, 2.55, 11.019], [8.873, 7.211, 5.525], [7.969, 4.474, 8.519], [9.904, 9.843, 5.513], [2.728, 4.519, 6.727], [8.731, 4.323, 12.804], [0.227, 0.651, 6.054], [0.451, 7.987, 6.895], [4.494, 1.259, 5.591], [6.766, 3.21, 11.764], [9.144, 10.104, 9.926], [8.407, 4.392, 10.039], [2.742, 8.359, 9.468], [1.508, 1.61, 9.944], [6.074, 8.263, 11.974], [8.563, 2.838, 6.132], [4.227, 3.505, 11.537], [8.208, 5.837, 6.102], [7.656, 1.682, 9.823], [2.876, 1.287, 7.679], [8.068, 0.459, 12.274], [8.455, 3.114, 7.745], [5.592, 3.574, 5.997], [1.063, 7.073, 13.107], [9.53, 8.482, 6.341], [0.432, 0.506, 7.67], [6.58, 5.996, 6.054], [1.726, 0.815, 5.392], [2.697, 5.235, 10.352], [4.114, 5.325, 6.988], [0.811, 6.047, 8.681], [7.326, 1.817, 5.716], [7.431, 7.455, 11.463], [3.23, 8.126, 12.588], [5.34, 2.36, 11.709], [4.576, 7.792, 11.607], [1.43, 6.865, 7.429], [8.666, 0.885, 10.832], [1.761, 5.754, 6.278], [7.776, 4.478, 11.515], [0.478, 3.94, 10.214], [8.563, 4.352, 5.446], [1.679, 7.779, 10.552], [5.712, 1.647, 7.83], [4.212, 8.331, 10.139], [5.797, 2.002, 6.259], [8.67, 7.602, 12.471], [2.737, 7.598, 8.059], [9.898, 2.016, 5.75], [8.584, 3.159, 21.624], [10.058, 10.158, 23.008], [5.861, 8.666, 15.834], [10.06, 3.158, 23.008], [2.22, 8.408, 21.905], [7.232, 8.392, 19.832], [0.854, 4.906, 23.376], [3.334, 6.658, 21.62], [9.455, 7.92, 15.096], [6.055, 6.66, 21.427], [8.913, 1.409, 23.437], [3.661, 4.908, 23.435], [8.582, 6.661, 21.624], [2.887, 5.138, 13.1], [5.75, 3.105, 19.361], [4.342, 7.851, 16.842], [0.853, 8.408, 23.379], [10.243, 8.365, 18.406], [6.054, 10.158, 21.427], [5.793, 9.829, 19.251], [1.625, 3.624, 17.474], [1.119, 6.887, 19.161], [0.807, 3.157, 21.42], [6.102, 1.408, 23.384], [3.336, 3.158, 21.62], [8.913, 8.41, 23.437], [4.808, 3.157, 23.01], [6.986, 10.518, 17.752], [7.471, 1.409, 21.912], [3.66, 1.409, 23.434], [4.702, 4.945, 19.522], [1.792, 0.223, 17.503], [7.472, 4.909, 21.91], [10.034, 1.266, 19.535], [6.33, 6.558, 19.364], [0.743, 10.173, 19.032], [0.804, 10.157, 21.421], [7.215, 4.772, 19.82], [0.805, 6.658, 21.422], [8.914, 4.911, 23.436], [9.185, 7.313, 16.981], [7.469, 8.409, 21.914], [2.223, 4.906, 21.905], [4.793, 1.183, 19.337], [3.381, 4.871, 18.062], [3.573, 1.124, 17.701], [6.992, 3.054, 17.738], [4.804, 10.158, 23.011], [4.945, 7.899, 18.886], [7.484, 6.619, 17.645], [1.839, 4.891, 19.699], [10.391, 4.163, 16.511], [2.222, 1.408, 21.904], [10.058, 6.658, 23.008], [10.508, 5.941, 17.586], [6.102, 4.907, 23.381], [4.964, 5.818, 16.981], [4.805, 6.657, 23.011], [6.057, 3.157, 21.426], [8.394, 1.643, 18.328], [9.191, 2.572, 15.579], [7.232, 1.511, 19.874], [3.66, 8.408, 23.433], [1.917, 8.597, 19.788], [0.853, 1.409, 23.376], [6.262, 3.418, 14.84], [4.329, 9.8, 17.681], [2.105, 1.496, 19.66], [0.795, 2.971, 19.342], [3.332, 10.158, 21.621], [8.582, 10.159, 21.624], [6.101, 8.408, 23.386], [8.809, 5.368, 15.729], [4.979, 1.051, 15.933], [7.736, 2.352, 13.735], [9.56, 0.394, 17.155], [2.618, 6.77, 17.901], [3.174, 7.32, 15.312], [5.368, 1.654, 13.144], [9.669, 6.07, 13.866], [4.824, 2.336, 14.751], [2.65, 6.754, 13.856], [6.289, 10.335, 16.119], [2.009, 3.66, 13.832], [9.34, 9.494, 13.479], [0.756, 4.611, 14.66], [4.284, 3.092, 17.764], [7.791, 0.458, 15.121], [3.231, 2.945, 14.765], [10.352, 0.465, 14.538], [9.628, 3.344, 18.195], [6.789, 4.741, 16.472]]}, "notes_on_the_results": {"known_limit": "Where our DFT code holds a lanthanide's 4f shell in the core, it uses pslibrary's PAW files with an added f projector. That projector was set by agreement with VASP, so a repeat in VASP isn't wholly independent. "}, "run_times": ["melt and quench of 2 cells with the learned potential PET-MAD, 64 runs (164 atoms): 3,037 to 5,929 s each on 4 vCPUs (AMD EPYC, Intel Xeon).", "r²SCAN relaxation in our DFT code, 127 runs (164 atoms): 94 to 840 s each on 16 vCPUs (AMD EPYC, Intel Xeon).", "HSE06 single point in our DFT code, 4 runs (164 atoms): 530 to 1,198 s each on 16 vCPUs (AMD EPYC, Intel Xeon)."]}